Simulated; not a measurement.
{"formula": "Sc2GeAt2", "space_group": "R-3m", "property": "band gap under pressure", "method": {"name": "r²SCAN+rVV10, from cells of slightly less and more volume with the shape and atoms relaxed, at 0 K", "program": "dft", "known_error": "In our tests of r²SCAN on nine mostly stiff crystals without moments, the gap's dE/d ln V was on average 1.0 eV from the measured one and its dE/dP 7 meV per GPa, though a soft crystal's error per GPa can be many times that."}, "notes": ["Its molecules, chains or layers are only weakly bound to one another, so the modulus, and any slope per GPa, is rough.", "The remaining notes are on the crystal's structure and ground state.", "Nearly all the compounds of At from which the hull is built are copies of like elements' compounds, so a missing competing phase is likelier than usual.", "Spin–orbit coupling, left out unless a result names it, is strong in At. In our r²SCAN tests it raised four astatides' formation energies by 0.2 eV per At atom, lowered KAtF₄'s by as much, and narrowed the astatides' gaps by up to 0.9 eV.", "With spin–orbit coupling a gap in r²SCAN+rVV10 is usually too narrow, so it needn't be nearer the real one than the gap without."], "caution": "Some of these results are doubtful; see the notes after them.", "structure": {"cell": {"a": 4.053, "c": 31.29}, "sites": [["Sc", "6c", 0, 0, 0.3789], ["Ge", "3a", 0, 0, 0], ["At", "6c", 0, 0, 0.2238]], "relaxed_in": "r²SCAN+rVV10", "starting_structure": "a guess, made by putting other elements into another crystal's structure, with its cell estimated from like compounds, by learned potentials and a fit to DFT's volumes"}, "values": {"gap_slope_with_pressure_meV_per_GPa": -60.1, "gap_slope_with_log_volume_eV": 1.7, "least_direct_gap_slope_with_log_volume_eV": 1.12, "hydrostatic_bulk_modulus_GPa": 28.4}, "ground_state": {"method": "r²SCAN+rVV10", "program": "dft", "energy_above_hull_meV_per_atom": 0, "band_gap_eV": 0.14, "band_gap_with_spin_orbit_eV": 0.0, "magnetic_order": "none"}, "notes_on_the_results": {"notes": ["With 1% less and more volume (steps of 0.01 in ln V), and the shape and atoms relaxed, the pressure changes by +0.30 and −0.26 GPa, which is a bulk modulus of 28.4 GPa. Each 1% of volume changes a by 0.19% and c by 0.62%.", "The r²SCAN+rVV10 gap changes by −17 meV when squeezed and by +17 meV when stretched, so dE/d ln V is 1.70 eV and dE/dP is −60.1 meV per GPa.", "The least direct gap changes by −11 meV when squeezed and by +12 meV when stretched, so its dE/d ln V is 1.12 eV and its dE/dP is −39.6 meV per GPa.", "Spin–orbit coupling closes the gap in r²SCAN+rVV10, so these values, which leave it out, may be far off.", "The remaining notes are on the crystal's structure and ground state.", "In r²SCAN+rVV10, a gap as narrow as this crystal's is often half the real one, or less.", "Spin–orbit coupling takes the ground state's density of states at the Fermi level from 0.00 to 0.15 per eV per atom."]}, "run_times": {"this_property": ["r²SCAN+rVV10 relaxation in a fixed cell, 7 runs (5 atoms, 338 k-points): from 6 s (1 step) to 18 s (5 steps) on 16 vCPUs (AMD EPYC), summing to 82 s.", "r²SCAN+rVV10 single point with band energies, 3 runs (5 atoms, 169 k-points, bands at 89 k-points): 11 s each on 4 vCPUs (AMD EPYC), summing to 33 s.", "Together these used 24 vCPU-minutes."]}}